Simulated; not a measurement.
{"formula": "CrFe4Al3", "space_group": "P4/mmm", "property": "Bader charges", "method": {"name": "r²SCAN, with Bader's analysis of the density", "program": "our DFT code", "known_error": "In our tests on over 100 crystals, our DFT code's and VASP's mean charges of an element differed by 0.01 e in the median, and by about 0.3 e at most, in perchlorates, where our DFT code's match a calculation with all the electrons."}, "notes": ["Sites are numbered by element in the order of the structure's list, and are given only where an element's atoms differ by 0.05 e or more.", "A Bader charge is not an oxidation state: in a salt it's usually smaller, and in an alloy it also counts how the atoms share the space.", "Our own script averages the atoms' charges, and gives any maximum of the density on a bond between two like atoms of a non-metal or metalloid to those atoms.", "Electrons between the atoms, as in an electride, count as an atom's unless the density has a maximum there.", "The remaining notes are on the crystal's structure and ground state.", "r²SCAN puts the magnetic metals Cr, Fe and Co too low in energy beside many of their compounds, so one that has been made can seem unstable, most of all where that element is among its competing phases.", "r²SCAN can give a metal moments that are too large, or that the real one lacks, and can choose the wrong order."], "values": {"mean_charges_e": {"Cr": 0.34, "Fe": -1.22, "Al": 1.51}, "charges_of_unlike_sites_e": {"Fe1": -0.73, "Fe2": -1.71, "Al1": 1.59, "Al2": 1.48}, "mean_basin_volumes_Å3": {"Cr": 11.0, "Fe": 16.3, "Al": 7.1}}, "structure": {"cell": {"a": 2.935, "c": 11.323}, "sites": [["Cr", "1a", 0, 0, 0], ["Fe", "2h", 0.5, 0.5, 0.1168], ["Fe", "2h", 0.5, 0.5, 0.374], ["Al", "1b", 0, 0, 0.5], ["Al", "2g", 0, 0, 0.2498]], "relaxed_in": "r²SCAN", "starting_structure": "a calculated one from the Alexandria database"}, "ground_state": {"method": "r²SCAN", "program": "our DFT code", "energy_above_hull_meV_per_atom": 160, "magnetic_order": "antiferromagnetic"}, "run_times": {"this_property": ["Our DFT code, r²SCAN single point with Bader charges (16 atoms, 576 k-points, spin-polarised): 31 s on 16 vCPUs (AMD EPYC)."]}}